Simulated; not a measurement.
{"formula": "RbCu2SnCl8", "space_group": "P-1", "property": "magnetic ordering temperature, exchange couplings and magnons", "method": {"name": "r²SCAN+U+rVV10 (U = 3 eV on Cu) fit to collinear orders' energies, with a classical Monte Carlo", "program": "The DFT code and UppASD 6.0.2", "known_error": "Our tests had too few crystals with such spins to give its error."}, "notes": ["The couplings are from the energies of collinear orders, with the relaxed crystal held. 16 runs were made, in cells of up to 24 atoms. The k-meshes have 36 to 72 points.", "Without a U, this fit gave KCuF₃ five times its measured temperature, so with spins on Cu its temperatures may be far too high.", "The Curie–Weiss temperature is much rougher than an ordering temperature, and can have the wrong sign where couplings compete.", "A coupling's neighbours are the number of such pairs that an atom of its first site has, on average.", "With the same couplings, quantum spins S would have mean-field and Curie–Weiss temperatures (S + 1)/S times as large as these classical ones.", "With a U the couplings and magnons may still be too strong. Classical spins order too low, which can hide that in the temperature.", "The values leave out spin–orbit coupling.", "The remaining notes are on the crystal's structure and ground state.", "In our tests on five chlorides and bromides, the gap in r²SCAN with a U was up to 1.5 eV too narrow.", "r²SCAN+U+rVV10 can choose the wrong magnetic order, or give one to a crystal that really has none."], "caution": "Some of these results are doubtful; see the notes after them.", "values": {"neel_temperature_K": null, "mean_field_temperature_K": 288, "curie_weiss_temperature_K": 226, "model_keeps_the_order": true, "magnon_bandwidth_meV": 563, "fastest_magnon_speed_km_per_s": 31, "mean_spins_with_what_they_induce_μB": {"Cu": 0.5}, "chief_couplings": [{"pair": "Cu–Cu", "distance_Å": 3.02, "neighbours": 1, "spins": "parallel", "J_meV": 66.4}, {"pair": "Cu–Cu", "distance_Å": 6.56, "neighbours": 2, "spins": "opposed", "J_meV": -2.3}, {"pair": "Cu–Cu", "distance_Å": 6.72, "neighbours": 1, "spins": "opposed", "J_meV": -3.5}]}, "structure": {"cell": {"a": 6.094, "b": 6.559, "c": 8.253, "alpha": 75.11, "beta": 80.37, "gamma": 86.52}, "sites": [["Rb", "1a", 0, 0, 0], ["Cu", "2i", 0.4822, 0.5201, 0.8163], ["Sn", "1g", 0, 0.5, 0.5], ["Cl", "2i", 0.089, 0.5221, 0.7806], ["Cl", "2i", 0.1737, 0.8301, 0.3655], ["Cl", "2i", 0.355, 0.3055, 0.4459], ["Cl", "2i", 0.4837, 0.2372, 0.0328]], "relaxed_in": "r²SCAN+U+rVV10 (U = 3 eV on Cu)", "starting_structure": "a calculated one from the Alexandria database"}, "ground_state": {"method": "r²SCAN+U+rVV10", "program": "dft", "energy_above_hull_meV_per_atom": 47, "magnetic_order": "antiferromagnetic"}, "notes_on_the_results": {"notes": ["They are fitted to E = −Σ J e·e over pairs of unit vectors, so a positive J favours parallel spins. There are 7 couplings, out to 7.1 Å, which take in those of longer bonds. Of the couplings, 4 are too small to tell from none, and taken as none. The fit misses the energies by 0.36 meV per spin, where those energies span 71 meV per spin.", "All of one atom's couplings add up to: Cu +74.4 meV. In such a sum each counts as positive where it favours this order. In the model, parallel spins lie 8.0 meV per spin above this order, with the structure held.", "In the model this order is stable against every small turn, so no spiral, canting or other order lies lower.", "In a classical Monte Carlo (UppASD) it orders at 5.3 K, against 288 K in mean field. Its couplings of over a twentieth of the strongest join the spins only into chains. The Monte Carlo's figure then rests on what little holds the order together, and on the shape of the sample that was simulated, so it isn't given as a value. Whether and where the real crystal orders would also depend on quantum fluctuations and on the anisotropy, which is left out.", "The magnons are from linear spin-wave theory without anisotropy. The long waves' speed in the slowest direction couldn't be settled. The highest magnons lie above this calculation's gap of about 0.51 eV, though the theory assumes that they lie far below the electrons' own excitations. So their bandwidth may be far too high."]}, "run_times": {"this_property": ["r²SCAN+U+rVV10 single point, 16 runs (spin-polarised): from 16 s to 49 s (both of those: 24 atoms, 36 k-points) on 16 vCPUs, summing to 7.9 min.", "UppASD, classical Heisenberg Monte Carlo temperature scan with the model's ground state and spin waves (4 spins and 8 couplings per cell, supercells of some thousands of spins): 24 s on 16 vCPUs (AMD EPYC).", "Together these used 2.2 vCPU-hours."]}}